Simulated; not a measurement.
{"formula": "PbTe", "space_group": "P6_3/mmc", "property": "Seebeck coefficient against doping and temperature", "of": {"carriers": "holes"}, "method": {"name": "Boltzmann equation at a constant relaxation time, on HSE06's bands with spin–orbit coupling, as our own script fitted them to its levels and r²SCAN's", "program": "The DFT code and BoltzTraP2 26.3.1", "known_error": "In our tests on five undoped semimetals at 300 K, it had the wrong sign in two, and missed the measured coefficients by 8 to 79 μV/K, while it gave another, Fe₂VAl, a false gap of about 1 eV. In later tests with the DFT code on ScAs and WSi₂, whose bands overlap by over 1 eV, it had the right signs, and missed their small coefficients by up to 7 μV/K. Our only test on a doped crystal whose bands overlap by over 0.1 eV in r²SCAN was Cu₃SbSe₄, which is really a semiconductor, and there it missed measured coefficients by up to 370 μV/K. Our checks add no k-points between the lines that a note describes, so a value can occasionally be off by several times what they show, above all where many bands cross near an edge, as in a supercell."}, "notes": ["Each mass is that of one parabolic band with as many holes and the same conductivity or Seebeck coefficient. Those are of the holes alone, and count the undoped crystal's own among them.", "The values without an axis are for grains of all orientations side by side.", "While one sign of carrier conducts, the coefficient depends on how the relaxation time changes with energy, and not on its length. The second set of values has scattering in proportion to the density of states, which in doped crystals missed measurements by more, nearly always falling short, and sometimes had the wrong sign. Among undoped semimetals it had the measured sign in CoSi, NbP, NbAs, TaAs and ScAs, but on r²SCAN's bands not in Fe₂VAl.", "Doping only moves the Fermi level in the static crystal's bands, which is crude at 10²¹ per cm³. Phonon drag and polarons are left out, and whether the crystal can be so doped or so heated isn't calculated.", "The remaining notes are on the crystal's structure and ground state.", "Without spin–orbit coupling, the gap in r²SCAN+rVV10 of a compound of Pb, Bi or Po can be far wider than the real one, as it is in PbTe and Bi₂Te₃.", "With spin–orbit coupling a gap in r²SCAN+rVV10 is usually too narrow, so it needn't be nearer the real one than the gap without."], "caution": "Some of these results are doubtful; see the notes after them.", "structure": {"cell": {"a": 4.421, "c": 8.128}, "sites": [["Pb", "2c", "1/3", "2/3", 0.25], ["Te", "2a", 0, 0, 0]], "relaxed_in": "r²SCAN+rVV10", "starting_structure": "a calculated one from the Alexandria database"}, "values": {"net_doping_per_cm3": [1e+18, 1e+19, 1e+20, 1e+21], "seebeck_coefficient_microvolt_per_K": {"300 K": [null, 25, 87, 62], "600 K": [5, 15, 93, 111], "900 K": [2, 9, 71, 140]}, "seebeck_coefficient_with_scattering_by_density_of_states_microvolt_per_K": {"300 K": [-77, -85, null, 48], "600 K": [-55, -59, -87, 15], "900 K": [-45, -47, -64, -32]}, "seebeck_coefficient_by_axis_microvolt_per_K": {"a": {"300 K": [50, 65, 104, 56], "600 K": [37, 49, 124, 102], "900 K": [25, 33, 97, 132]}, "c": {"300 K": [null, null, 62, 70], "600 K": [-20, -12, null, 122], "900 K": [-16, -10, 46, 149]}}, "conductivity_over_relaxation_time_1e18_per_ohm_m_s": {"300 K": [9.4, 9.5, 14, 66], "600 K": [14, 14, 16, 67], "900 K": [21, 21, 22, 68]}, "conductivity_over_relaxation_time_by_axis_1e18_per_ohm_m_s": {"a": {"300 K": [6.1, 6.5, 12, 55], "600 K": [9.5, 9.6, 12, 55], "900 K": [14, 14, 16, 54]}, "c": {"300 K": [16, 15, 17, 87], "600 K": [25, 24, 24, 92], "900 K": [36, 35, 35, 97]}}, "undoped_seebeck_coefficient_microvolt_per_K": {"300 K": null, "600 K": 4, "900 K": 2}, "undoped_seebeck_coefficient_with_scattering_by_density_of_states_microvolt_per_K": {"300 K": -76, "600 K": -55, "900 K": -45}, "undoped_seebeck_coefficient_by_axis_microvolt_per_K": {"a": {"300 K": 48, "600 K": 35, "900 K": 24}, "c": {"300 K": null, "600 K": -21, "900 K": -16}}, "undoped_conductivity_over_relaxation_time_1e18_per_ohm_m_s": {"300 K": 9.4, "600 K": 14, "900 K": 21}, "undoped_conductivity_over_relaxation_time_by_axis_1e18_per_ohm_m_s": {"a": {"300 K": 6.1, "600 K": 9.4, "900 K": 14}, "c": {"300 K": 16, "600 K": 25, "900 K": 36}}, "undoped_carriers_of_each_sign_per_cm3": {"300 K": 2e+19, "600 K": 4.2e+19, "900 K": 7.7e+19}, "fermi_level_below_the_valence_band_top_eV": {"300 K": [0.03, 0.04, 0.09, 0.22], "600 K": [-0.02, -0.01, 0.04, 0.21], "900 K": [-0.07, -0.06, -0.01, 0.19]}, "conductivity_mass_in_electron_masses": {"300 K": [0.27, 0.28, 0.33, 0.43], "600 K": [0.37, 0.37, 0.38, 0.43], "900 K": [0.4, 0.4, 0.41, 0.43]}, "seebeck_mass_in_electron_masses": {"300 K": [null, 1.1, 1.5, 2.2], "600 K": [1.8, 1.8, 1.9, 2.2], "900 K": [2.0, 2.0, 2.1, 2.1]}, "highest_power_factor_over_relaxation_time_1e10_W_per_m_K2_s": {"300 K": null, "600 K": 83, "900 K": 130}, "doping_at_that_power_factor_per_cm3": {"300 K": null, "600 K": 1e+21, "900 K": 1e+21}, "seebeck_coefficient_at_that_power_factor_microvolt_per_K": {"300 K": null, "600 K": 111, "900 K": 140}, "with_a_coefficient_of_at_least_100_microvolt_per_K": {"highest_power_factor_over_relaxation_time_1e10_W_per_m_K2_s": {"300 K": null}, "doping_at_that_power_factor_per_cm3": {"300 K": null}, "seebeck_coefficient_at_that_power_factor_microvolt_per_K": {"300 K": null}}, "overlap_of_these_bands_eV": 0.2}, "ground_state": {"method": "r²SCAN+rVV10", "program": "dft", "energy_above_hull_meV_per_atom": 110, "magnetic_order": "none"}, "notes_on_the_results": {"notes": ["The bands are r²SCAN's, corrected by a fit to HSE06's own levels at 54 k-points. Near the edges the fit misses a point that is left out of it by about 13 meV, on average.", "The bands have an overlap of 0.20 eV, against an overlap of 0.24 eV in r²SCAN with spin–orbit coupling. A narrow gap or an overlap can change much with the method, and these results with it.", "Within 0.3 eV of their top, the valence bands have maxima at Γ (one valley), at a point near k = (0.1, 0.09, 0.5) (6 valleys, 0.03 eV lower), at Γ (one valley, 0.21 eV lower) and at M (3 valleys, 0.25 eV lower). Here k is in the reciprocal axes of the conventional cell. Valleys with a barrier of under 15 meV between them count as one. Where two bands cross, the interpolation can make the crossing look like a valley.", "The sums count the calculated bands' states within 1.2 eV of the band edges, with BoltzTraP2's limit on the Fermi function's argument (fd._FD_XMAX) set to 60. For the second set, our script finds the mean squared velocity at each energy in bins of 0.005 meV, on up to eight randomly shifted k-meshes.", "BoltzTraP2 interpolated the bands from 2,907 k-points that symmetry leaves distinct, and misses further points near the edges by about 1 meV. The crystal's lattice planes lie up to 8.1 Å apart, so each k-point near a band edge was put on a line of 20 across the zone, at right angles to those planes. As a check, the sums were repeated with lines of half as many, and with a Fourier series that is smoother from one line to the next, and on a coarser mesh of the interpolated bands, each time with other random shifts. That changes the given tables of Seebeck coefficients and conductivities by 5% or less, with a coefficient's size taken as at least 86 μV/K and at most 500. Any that it changes by over 5%, or doesn't give, is null, as is an axis's coefficient wherever its conductivity is. So is any mass or power factor that rests on one, or itself changes by over 10%, or whose best doping isn't settled.", "The undoped crystal's own electrons and holes change the coefficient by 10 μV/K or more up to 10²⁰ per cm³ at 300 K, up to 10²⁰ at 600 K and up to 10²¹ at 900 K, and the second set's often at heavier doping and lower temperature too. Those values hang on the overlap, and on giving electrons and holes the same relaxation time.", "The undoped values hang on the overlap, and the coefficient above all on the assumption that electrons and holes have the same relaxation time. At 600 and 900 K the two sets disagree even in its sign, so the bands alone don't settle it.", "The highest power factor is sought among the dopings of 10¹⁷ to 10²¹ per cm³ that give the coefficient the carriers' own sign, and leave the Fermi level within 0.5 eV of the overlap. At 600 and 900 K it is still rising at one of those limits.", "The remaining notes are on the crystal's structure and ground state.", "The crystal lies 110 meV per atom above another structure of this formula, a measured one (COD 9011358) in space group Fm-3m."]}, "run_times": {"this_property": ["r²SCAN single point, 2 runs (4 atoms): 5 s (75 k-points) and 7 s (405 k-points) on 4 vCPUs (AMD EPYC).", "r²SCAN single point with band energies, 3 runs (4 atoms, 196 k-points): from 6 s (bands at 46 k-points) to 8 s (bands at 91 k-points) on 4 vCPUs (AMD EPYC), summing to 20 s.", "r²SCAN+SOC single point with band energies, 3 runs (4 atoms, 196 k-points): from 26 s (bands at 10 k-points) to 35 s (bands at 36 k-points) on 4 vCPUs (Intel Xeon), summing to 87 s.", "r²SCAN+SOC single point with band energies, 5 runs (4 atoms, 196 k-points): from 9 s (bands at 125 k-points) to 21 s (bands at 175 k-points) on 16 vCPUs (Intel Xeon), summing to 75 s.", "Gaussian-process model of a hybrid's correction to the bands, 4 runs: 2 to 3 s each on 4 vCPUs (Intel Xeon), summing to 9 s.", "HSE06+SOC single point with band energies, 3 runs (4 atoms, 75 k-points, light settings): from 47 s to 81 s (both of those: bands at 13 k-points) on 16 vCPUs, summing to 3.1 min.", "r²SCAN+SOC single point with band energies, 11 runs (4 atoms, 196 k-points): from 12 s (bands at 209 k-points) to 31 s (bands at 208 k-points) on 16 vCPUs (Intel Xeon), summing to 3.6 min.", "BoltzTraP2, band interpolation and Boltzmann transport, 3 runs (4 atoms, 7 bands): from 2.1 min (2,907 irreducible k-points) to 3.9 min (2,526 irreducible k-points) on 4 vCPUs (AMD EPYC), summing to 8.9 min.", "BoltzTraP2, band interpolation and Boltzmann transport (4 atoms, 7 bands, 2,907 irreducible k-points): 2.9 min on 16 vCPUs (AMD EPYC).", "BoltzTraP2, band interpolation and search for valleys (4 atoms, 7 bands, 620 irreducible k-points): 37 s on 4 vCPUs (AMD EPYC).", "Together these used 3.7 vCPU-hours."]}}